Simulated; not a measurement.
{"material": "amorphous As₁₉Ge₁₁Se₇₀", "family": "infrared chalcogenide glasses", "design": {"base": "Se", "second": "As", "second_percent": 19, "third": "Ge", "third_percent": 11, "fourth": null, "fourth_percent": 0}, "nominal_atomic_percent": {"As": 19.0, "Ge": 11.0, "Se": 70.0}, "method": "One cell of this glass, which learned potentials quenched from the melt and DFT then relaxed. One cell's values scatter about the glass's. The melts were cooled under a load, which was chosen to bring six trial glasses near their measured densities. So fast a quench leaves more disorder than a real glass has, and the composition may really crystallise or unmix. VASP then calculated the cells in r²SCAN+rVV10 at one k-point, without spin. A cell counts as relaxed if no force is over 0.15 eV/Å. A learned potential proposes how the ions follow a strain or a field, and directions in which it slides are pinned. That can leave one cell's modulus a fifth too high. The moduli are Voigt's averages, an upper bound. Neighbours are counted within 0.4 Å of the sum of their covalent radii but not across four-membered rings, and their means are over the atoms. The mean bond length averages each kind of bond's median. The formation energy is from the elements' crystals and molecules, whose runs had their own cutoff and k-meshes, with no correction. The electrons' responses are plain r²SCAN's. The spectrum is of independent electrons on a finer mesh, with the empty bands raised by HSE06's shift. Tauc's line is fitted where α is 100,000 to 400,000 per cm. The index is at 1550 nm, from that spectrum alone. The index leaves out the defects' absorption, below the Tauc gap or under 0.25 eV in r²SCAN. A nearly gapless cell's index can be a fifth from the others'.", "check_against_measurements": {"summary": "Against measurements on chalcogenide films and glasses, this method's mean error, and its root-mean-square error in a change, were: density 3% low and 4% (32 cases, and 1 with no value); Young's modulus 14% low and 20% (32 cases); index 7% high and 11% (18 cases); dielectric constant κ 4% high and 24% (8 cases, and 2 with no value); Tauc gap 22% low and 29% (27 cases). Over amorphous materials of all sorts, they were 1% high and 2% for 50 bond lengths, and 1% high and 13% for 53 coordination numbers. Between like materials the Tauc gap did no better than predicting no change. There were too few cases to judge dielectric constant κ. No formation energy or thermal conductivity was compared.", "properties": {"density": {"bar": "met", "least_change_taken_as_resolved": "10%"}, "Young's modulus": {"bar": "missed, with an error in a change of 20%, against a bar of 13% and 44% for predicting no change", "least_change_taken_as_resolved": "22%"}, "refractive index": {"bar": "missed, with an error in a change of 11%, against a bar of 3.5% and 22% for predicting no change", "least_change_taken_as_resolved": "13%"}, "mean bond length": {"bar": "missed, with an error in a change of 2.7% among films, against a bar of 2% and 22% for predicting no change", "least_change_taken_as_resolved": "4%"}, "mean coordination number": {"bar": "missed, with an error in a change of 13% (15% among films), against a bar of 10% and 69% for predicting no change", "least_change_taken_as_resolved": "17%"}}, "failed": {"Tauc gap, between like materials": "an error in a change of 29%, against a bar of 9% and 24% for predicting no change"}}, "atoms_in_the_cell": {"As": 20, "Ge": 11, "Se": 72}, "density_g_per_cm3": 4.321, "youngs_modulus_gpa": 13.324, "mean_coordination": 2.408, "mean_bond_length_angstrom": 2.402, "formation_energy_ev_per_atom": -0.066, "bulk_modulus_gpa": 11.476, "shear_modulus_gpa": 5.099, "failures": [], "structure_from_the_learned_potential": {"cubic_cell_side_angstrom": 14.571, "positions_angstrom": {"As": [[13.32, 12.497, 9.137], [0.033, 4.96, 3.147], [8.518, 14.299, 11.379], [2.63, 0.916, 8.907], [6.788, 2.462, 3.226], [12.851, 13.107, 0.635], [9.978, 11.271, 3.374], [13.784, 9.188, 9.253], [2.678, 1.52, 12.599], [4.846, 9.483, 0.386], [3.024, 5.662, 12.485], [9.279, 13.768, 5.554], [11.021, 2.722, 10.064], [6.172, 7.636, 9.856], [9.155, 8.118, 11.691], [3.985, 10.079, 9.271], [12.929, 7.875, 13.214], [11.294, 14.244, 6.913], [5.292, 0.086, 10.871], [1.915, 11.432, 1.403]], "Ge": [[0.382, 5.705, 6.475], [3.716, 11.588, 6.485], [12.873, 9.79, 1.896], [5.494, 13.65, 4.24], [12.628, 1.535, 13.045], [7.241, 12.077, 1.229], [1.884, 9.822, 12.378], [5.803, 4.63, 0.079], [10.571, 5.185, 8.244], [8.423, 4.498, 5.49], [1.936, 4.171, 9.391]], "Se": [[2.431, 5.323, 0.261], [8.241, 0.322, 13.7], [11.648, 3.104, 7.731], [6.721, 12.716, 11.22], [9.847, 6.141, 4.559], [11.821, 4.547, 0.253], [0.472, 7.88, 12.016], [13.384, 4.509, 5.126], [8.124, 5.166, 14.539], [2.023, 13.288, 6.263], [1.251, 4.219, 11.691], [11.279, 14.38, 2.001], [13.204, 1.963, 10.761], [13.064, 10.846, 10.888], [5.034, 11.364, 4.541], [4.031, 2.719, 9.587], [10.687, 2.817, 13.679], [2.076, 3.88, 3.801], [9.18, 11.352, 5.616], [2.6, 5.052, 5.796], [0.698, 7.309, 3.503], [11.014, 5.098, 10.558], [0.029, 11.074, 2.916], [11.698, 11.017, 0.239], [1.896, 13.568, 3.966], [14.474, 5.728, 8.73], [1.405, 0.553, 14.454], [13.927, 10.882, 7.468], [7.677, 8.771, 13.5], [9.712, 2.574, 4.858], [12.776, 0.286, 3.741], [7.403, 8.77, 8.123], [3.068, 9.405, 7.12], [10.959, 12.657, 8.658], [5.072, 11.898, 0.299], [8.026, 10.136, 2.315], [5.899, 0.45, 6.161], [7.32, 13.91, 2.751], [4.881, 12.173, 8.45], [8.175, 9.913, 10.523], [4.389, 6.245, 1.148], [4.975, 4.201, 12.474], [8.344, 8.029, 4.628], [14.303, 2.169, 0.103], [3.009, 6.237, 8.72], [5.625, 2.512, 1.143], [0.902, 2.428, 8.144], [6.309, 4.527, 4.422], [5.319, 5.733, 8.576], [0.935, 11.496, 13.744], [9.029, 12.794, 14.379], [1.938, 10.923, 10.268], [6.57, 7.65, 5.996], [12.685, 13.058, 5.273], [7.737, 14.116, 7.342], [11.389, 9.345, 3.715], [4.12, 9.055, 12.686], [3.688, 0.384, 3.358], [7.863, 6.264, 10.837], [9.09, 2.836, 2.603], [12.168, 13.789, 12.989], [8.25, 4.667, 7.841], [7.19, 1.599, 10.671], [11.227, 7.254, 7.254], [2.809, 9.247, 1.651], [11.429, 8.614, 9.169], [4.652, 0.252, 13.167], [8.291, 7.368, 0.743], [1.638, 0.081, 10.983], [13.645, 7.771, 0.944], [0.0, 7.902, 5.641], [13.308, 5.454, 13.235]]}}, "structure_relaxed_by_dft": {"cubic_cell_side_angstrom": 14.531, "positions_angstrom": {"As": [[13.33, 12.513, 9.079], [14.47, 4.928, 3.094], [8.7, 0.025, 11.461], [2.519, 0.811, 8.852], [6.676, 2.393, 3.148], [12.914, 13.15, 0.663], [10.118, 11.305, 3.383], [13.773, 9.179, 9.168], [2.717, 1.457, 12.488], [4.866, 9.383, 0.43], [2.939, 5.633, 12.433], [9.318, 13.848, 5.561], [10.959, 2.775, 10.067], [5.913, 7.349, 10.117], [9.096, 7.701, 11.827], [4.003, 10.005, 9.258], [12.896, 7.91, 13.192], [11.409, 14.329, 6.826], [5.487, 0.181, 10.679], [2.002, 11.437, 1.441]], "Ge": [[0.265, 5.527, 6.458], [3.624, 11.529, 6.427], [12.97, 9.775, 1.921], [5.497, 13.605, 4.271], [12.658, 1.576, 13.01], [7.327, 11.972, 1.311], [1.902, 9.855, 12.375], [5.726, 4.53, 0.058], [10.456, 5.214, 8.141], [8.333, 4.557, 5.287], [1.889, 4.062, 9.361]], "Se": [[2.363, 5.272, 0.244], [8.188, 0.341, 13.802], [11.479, 3.106, 7.68], [7.045, 12.87, 10.991], [9.577, 6.27, 4.128], [11.749, 4.569, 0.224], [0.484, 7.915, 11.966], [13.22, 4.417, 5.042], [8.06, 5.0, 0.019], [1.868, 13.157, 6.227], [1.197, 4.129, 11.662], [11.3, 14.436, 1.95], [13.167, 2.028, 10.703], [13.055, 10.827, 10.814], [4.865, 11.343, 4.419], [3.966, 2.614, 9.474], [10.664, 2.824, 13.587], [1.975, 3.83, 3.714], [9.297, 11.439, 5.627], [2.5, 4.939, 5.74], [0.646, 7.273, 3.539], [11.008, 5.197, 10.435], [0.136, 11.05, 2.982], [11.807, 11.012, 0.278], [1.918, 13.692, 3.974], [14.293, 5.565, 8.724], [1.444, 0.617, 14.427], [13.832, 10.861, 7.393], [7.604, 8.534, 13.521], [9.644, 2.63, 4.775], [12.828, 0.371, 3.67], [7.284, 8.817, 8.739], [3.074, 9.325, 7.113], [10.984, 12.796, 8.616], [5.167, 11.792, 0.367], [8.249, 10.047, 2.318], [5.903, 0.348, 6.254], [7.374, 13.816, 2.817], [4.866, 12.09, 8.357], [8.246, 9.71, 10.684], [4.346, 6.178, 1.115], [4.916, 4.165, 12.39], [8.455, 8.121, 5.103], [14.326, 2.271, 0.096], [2.779, 6.218, 8.701], [5.488, 2.395, 1.066], [0.849, 2.358, 8.047], [6.212, 4.535, 4.212], [5.132, 5.883, 8.395], [1.061, 11.609, 13.717], [9.064, 12.768, 14.397], [1.947, 10.874, 10.211], [6.46, 7.557, 5.893], [12.699, 13.057, 5.156], [7.817, 14.061, 7.398], [11.519, 9.388, 3.787], [4.14, 9.076, 12.666], [3.749, 0.594, 3.633], [7.803, 5.995, 10.796], [9.002, 2.708, 2.507], [12.285, 13.769, 12.942], [8.125, 4.856, 7.626], [7.274, 1.863, 10.848], [11.073, 7.325, 7.157], [2.79, 9.201, 1.626], [11.373, 8.591, 9.098], [4.588, 14.482, 12.883], [8.237, 7.173, 0.852], [1.45, 0.114, 10.959], [13.643, 7.731, 0.949], [14.493, 7.767, 5.711], [13.247, 5.485, 13.165]]}}, "run_times": ["melt and quench on a learned NEP in LAMMPS, and an anneal on PET-MAD-S 1.6, 6 runs (97 to 103 atoms): 721 to 846 s each on 4 vCPUs (Intel Xeon).", "r²SCAN+rVV10 relaxation in VASP, 6 runs (97 to 103 atoms): 329 to 1,596 s each on 16 vCPUs (AMD EPYC, Intel Xeon).", "r²SCAN response to a field in VASP, 4 runs (97 to 103 atoms): 1,169 to 3,361 s each on 16 vCPUs (AMD EPYC, Intel Xeon).", "r²SCAN+rVV10 force constants in VASP, 4 runs (97 to 103 atoms): 451 to 747 s each on 16 vCPUs (AMD EPYC, Intel Xeon).", "r²SCAN+rVV10 elastic constants in VASP, 6 runs (97 to 103 atoms): 667 to 1,955 s each on 16 vCPUs (AMD EPYC, Intel Xeon).", "HSE06 levels in VASP, 4 runs (97 to 103 atoms): 181 to 283 s each on 16 vCPUs (AMD EPYC, Intel Xeon).", "r²SCAN optical spectrum in VASP, 4 runs (97 to 103 atoms): 365 to 752 s each on 16 vCPUs (AMD EPYC, Intel Xeon)."]}